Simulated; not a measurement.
{"material": "amorphous SiO₂/largely crystalline HfO₂ with an oxide layer of 75% C and 25% Al", "family": "dipole layers between amorphous silica and largely crystalline hafnia", "design": {"dopant": "C", "codopant": "Al", "share": 25}, "added_cations_1e14_per_cm2": {"Al": 1.81, "C": 5.44}, "method": "Learned potentials made this structure. NEP89 quenched the two films, and PET-MAD relaxed them, and then, with every mass set to 25 u, melted the middle of the stack at 5000 K, held it at 3200 K for 4.5 ps, cooled it to 1400 K in 9 ps and then to 100 K, and relaxed it. r²SCAN at 500 eV (PAW, Γ point, dipole correction) then relaxed it for up to 12 steps, towards 0.12 eV/Å. Atoms tagged 0 stayed where the potentials put them, and those tagged 2 moved as one body. The undoped stacks' and crystalline oxides' values were calculated beforehand in the DFT code, with the same PAW files. A threshold shift is the vacuum step of a blank, which is the same stack with a layer of HfO₂, less this stack's. In trials with C alone, no chain of bonds joined the silica to the hafnia in 12 of 16 cells. The shift of such a cell is that of two separate faces with the oxide between them, and not of a bonded gate stack. About half of the carbon was free CO₂.", "check_against_measurements": "This method missed its check: for six elements, differences between mean shifts were 0.32 V off, where 0.25 was allowed and predicting no change gives 0.44. That supports a large change's direction, and not its size. The other quantities are unchecked. Measured with Al alone, in other stacks: +40 mV for each 10¹⁴/cm² (Suarez-Segovia et al., IEEE Electron Device Letters), and +0.12 V for 0.56 nm of its oxide (Zheng et al., IEEE Transactions on Electron Devices, 2022). No measured shift was compared for C.", "limits": "There is no silicon channel, gate metal or fixed charge, and the layer was put at the interface by hand. The potentials have no explicit long-range electrostatics. PET-MAD's energies favour large dipoles more than r²SCAN's do, so it probably exaggerates differences between layers. The slab's free faces can set its gap. The melt's height is fixed by an assumed volume for each oxide, which the added thickness mostly repeats.", "note": "This is one small glass. Its step scatters from glass to glass by 0.6 to 1.2 V, depending on the layer, so only the mean of many is a prediction. A state's shares are as the DFT code divides it among the atoms, and another division would give other shares.", "zero_of_the_shifts": "The blank only adds HfO₂ to HfO₂, which should shift nothing, yet its vacuum step lies 0.26 ± 0.05 V from that of the stack with no layer, for an unknown cause. So the zero of these shifts is unsure by about that much, and those from the blank were mostly more negative than the measured ones.", "threshold_shift_of_all_cells_V": {"mean": -0.354, "standard_error": 0.119, "cells": 121, "mean_from_the_stack_with_no_layer": -0.088}, "r2SCAN": {"vacuum_step_hafnia_less_silica_eV": -2.12, "slab_gap_eV": 3.617, "highest_filled_state_shares": {"O": 0.95, "Si": 0.03, "Hf": 0.0, "C": 0.0, "Al": 0.01}, "lowest_empty_state_shares": {"O": 0.45, "Si": 0.0, "Hf": 0.54, "C": 0.01, "Al": 0.0}, "threshold_shift_V": 0.703, "largest_force_left_eV_per_angstrom": 0.702, "dopants": {"Al": {"effective_coordination_number": 4.23, "oxygen_bond_angstrom": 1.806, "share_of_its_oxygens_on_Si": 0.5, "share_of_its_oxygens_on_Hf": 0.5}, "C": {"effective_coordination_number": 2.6, "oxygen_bond_angstrom": 1.24, "share_of_its_oxygens_on_Si": 0.19, "share_of_its_oxygens_on_Hf": 0.5}}, "Si_O_Si_bridges": 44, "oxygens_on_one_Si": 8, "O_O_bonds": 0}, "structure_from_the_learned_potentials": {"cell_angstrom": [10.5, 10.5, 30.0], "elements": "O O O O O O Si O O O O O Si Si O O Si O O Si O O Si Si O O O Si O Si Si O O O O O Si O O O Si O O Si Si Si O Si Si Si Si Si O O Si Si O O O O O Si O O Si O O O O O O O Hf O Hf Hf O Hf Hf Hf O Hf O O O O O O O Hf Hf O Hf Hf O O O O Hf O O O Hf O O O O Hf O O O O O Hf O O O Hf Hf Hf O Hf O O O Hf Hf O O O O O O O O O O Hf Hf O O O Hf O O C C O C O C O O O Al C O O O O C O O O O Al O", "tags": "11011101000011110100001111110101011001101010001011111001111110011000000121112121222212212121211121221121211211122111211112222122112212222121112211111111111111111111111", "positions_angstrom": [[8.478, 3.671, 11.636], [1.425, 9.71, 14.124], [5.738, 10.232, 6.351], [4.396, 5.637, 13.519], [2.204, 5.074, 12.099], [4.285, 0.979, 10.783], [6.43, 6.566, 7.58], [1.631, 7.685, 11.885], [1.25, 0.537, 7.464], [0.655, 1.933, 5.344], [3.642, 8.702, 6.79], [6.142, 5.999, 9.101], [4.796, 1.835, 12.051], [5.04, 6.655, 10.075], [10.06, 1.33, 9.12], [3.561, 8.085, 14.024], [0.728, 7.141, 7.981], [2.206, 1.784, 9.539], [9.621, 7.134, 5.434], [8.644, 1.46, 8.319], [10.139, 5.967, 7.738], [3.02, 0.403, 5.672], [3.78, 4.831, 12.252], [9.093, 10.001, 11.954], [6.161, 7.658, 13.557], [8.592, 0.939, 11.439], [10.392, 9.505, 11.11], [1.111, 6.228, 12.43], [0.461, 9.756, 5.239], [4.802, 7.047, 14.219], [0.999, 1.764, 8.501], [4.461, 5.418, 10.909], [2.16, 6.698, 7.328], [0.918, 7.556, 9.512], [6.351, 2.154, 11.786], [4.944, 6.432, 6.865], [1.363, 0.512, 5.848], [7.755, 2.337, 9.407], [7.936, 8.868, 11.933], [7.773, 0.113, 8.093], [3.24, 0.51, 9.658], [8.379, 9.39, 5.922], [8.95, 5.016, 13.932], [7.14, 9.61, 6.979], [4.124, 10.233, 6.729], [3.674, 7.267, 7.5], [4.741, 1.844, 15.226], [10.28, 2.947, 6.329], [1.214, 8.658, 10.661], [6.918, 7.622, 12.123], [0.061, 10.388, 14.645], [7.804, 2.31, 11.052], [10.218, 5.734, 11.726], [0.056, 8.493, 7.385], [9.87, 8.713, 5.932], [2.703, 9.094, 14.923], [3.72, 0.746, 19.08], [0.508, 1.511, 14.73], [4.041, 3.23, 12.344], [7.649, 6.192, 11.923], [9.438, 10.242, 13.528], [9.252, 5.818, 6.382], [8.962, 2.128, 6.867], [5.738, 7.767, 11.009], [8.82, 5.126, 12.328], [9.746, 4.379, 5.738], [3.961, 7.389, 9.095], [6.796, 8.162, 7.643], [7.65, 5.815, 6.787], [4.055, 0.388, 8.222], [0.745, 3.134, 7.644], [2.379, 9.705, 10.147], [5.273, 6.727, 23.231], [10.447, 5.846, 19.509], [5.814, 0.085, 19.192], [8.385, 9.594, 17.637], [5.272, 2.843, 24.704], [6.9, 7.903, 20.627], [3.522, 4.139, 24.334], [0.086, 4.195, 20.628], [1.773, 2.844, 24.707], [7.024, 9.39, 24.332], [0.023, 0.36, 22.946], [7.022, 2.889, 22.75], [5.273, 9.485, 20.904], [5.275, 8.095, 24.702], [5.272, 0.035, 24.756], [8.457, 4.044, 19.87], [3.521, 2.888, 22.749], [5.93, 7.069, 17.542], [3.523, 9.39, 24.332], [9.269, 0.751, 18.385], [7.02, 4.139, 24.334], [8.725, 2.791, 18.109], [6.563, 10.228, 17.364], [5.213, 5.169, 18.035], [3.523, 0.361, 22.942], [9.896, 2.258, 16.454], [8.771, 6.725, 23.232], [0.026, 8.14, 22.746], [5.642, 4.341, 20.08], [8.798, 1.688, 21.112], [0.023, 9.387, 24.333], [1.892, 7.212, 21.12], [3.524, 5.612, 22.945], [4.426, 0.744, 13.288], [5.24, 1.791, 21.058], [1.772, 6.725, 23.23], [8.573, 4.545, 17.187], [10.33, 9.644, 20.55], [10.098, 8.174, 18.308], [8.773, 8.094, 24.703], [8.772, 0.036, 24.761], [7.046, 2.908, 20.696], [5.08, 8.321, 18.787], [7.784, 7.689, 16.975], [0.024, 2.887, 22.752], [10.46, 0.951, 20.04], [0.076, 7.774, 20.502], [3.326, 2.638, 20.629], [6.919, 1.908, 18.969], [5.274, 1.476, 23.232], [3.524, 8.139, 22.747], [1.772, 5.285, 24.757], [5.272, 5.285, 24.759], [8.987, 6.224, 18.054], [1.773, 1.475, 23.234], [8.774, 2.845, 24.707], [1.761, 1.476, 21.078], [1.561, 0.6, 18.548], [8.769, 5.285, 24.76], [7.021, 5.611, 22.944], [2.089, 8.458, 16.282], [7.026, 8.14, 22.746], [1.772, 8.094, 24.701], [7.025, 0.363, 22.944], [1.774, 0.035, 24.76], [3.776, 8.116, 20.597], [0.022, 4.139, 24.336], [7.575, 9.468, 19.56], [5.216, 6.824, 21.126], [8.766, 7.126, 21.169], [8.775, 1.477, 23.235], [0.02, 5.612, 22.946], [0.055, 2.909, 19.154], [4.965, 4.362, 18.986], [6.762, 3.279, 15.643], [6.307, 4.17, 15.087], [4.31, 0.902, 14.621], [7.252, 2.394, 16.237], [2.532, 5.789, 17.984], [2.137, 5.007, 17.246], [10.265, 6.502, 16.362], [2.02, 4.157, 20.762], [10.316, 5.387, 14.954], [0.113, 2.539, 15.474], [0.93, 6.325, 14.017], [5.042, 6.92, 15.805], [2.57, 9.363, 19.444], [10.018, 9.609, 16.007], [2.596, 0.059, 18.994], [2.911, 6.615, 18.715], [7.264, 6.583, 19.12], [3.985, 3.547, 18.862], [0.511, 3.694, 15.156], [0.421, 8.136, 16.671], [3.685, 10.402, 15.257]]}, "structure_after_r2SCAN": {"cell_angstrom": [10.5, 10.5, 30.0], "elements": "O O O O O O Si O O O O O Si Si O O Si O O Si O O Si Si O O O Si O Si Si O O O O O Si O O O Si O O Si Si Si O Si Si Si Si Si O O Si Si O O O O O Si O O Si O O O O O O O Hf O Hf Hf O Hf Hf Hf O Hf O O O O O O O Hf Hf O Hf Hf O O O O Hf O O O Hf O O O O Hf O O O O O Hf O O O Hf Hf Hf O Hf O O O Hf Hf O O O O O O O O O O Hf Hf O O O Hf O O C C O C O C O O O Al C O O O O C O O O O Al O", "tags": "11011101000011110100001111110101011001101010001011111001111110011000000121112121222212212121211121221121211211122111211112222122112212222121112211111111111111111111111", "positions_angstrom": [[8.654, 3.632, 11.598], [1.775, 9.776, 13.948], [5.738, 10.232, 6.351], [4.495, 5.724, 13.49], [2.26, 5.076, 12.193], [4.346, 1.07, 10.748], [6.43, 6.566, 7.58], [1.714, 7.684, 11.884], [1.25, 0.537, 7.464], [0.655, 1.933, 5.344], [3.642, 8.702, 6.79], [6.142, 5.999, 9.101], [4.894, 1.91, 12.004], [5.049, 6.666, 10.068], [10.061, 1.328, 9.116], [3.907, 8.249, 13.882], [0.728, 7.141, 7.981], [2.2, 1.766, 9.548], [9.621, 7.134, 5.434], [8.644, 1.46, 8.319], [10.139, 5.967, 7.738], [3.02, 0.403, 5.672], [3.838, 4.874, 12.272], [9.208, 9.979, 11.847], [6.441, 7.616, 13.513], [8.631, 0.916, 11.422], [10.51, 9.535, 11.005], [1.162, 6.243, 12.459], [0.461, 9.756, 5.239], [5.035, 7.106, 14.14], [0.999, 1.764, 8.501], [4.452, 5.442, 10.896], [2.16, 6.698, 7.328], [0.977, 7.551, 9.503], [6.443, 2.236, 11.766], [4.944, 6.432, 6.865], [1.363, 0.512, 5.848], [7.772, 2.352, 9.397], [8.081, 8.822, 11.802], [7.773, 0.113, 8.093], [3.28, 0.534, 9.665], [8.379, 9.39, 5.922], [9.047, 4.989, 13.884], [7.14, 9.61, 6.979], [4.124, 10.233, 6.729], [3.674, 7.267, 7.5], [4.879, 2.07, 15.086], [10.28, 2.947, 6.329], [1.321, 8.643, 10.64], [7.072, 7.576, 12.02], [0.376, 10.409, 14.404], [7.893, 2.315, 11.032], [10.315, 5.748, 11.681], [0.056, 8.493, 7.385], [9.87, 8.713, 5.932], [3.045, 9.225, 14.801], [4.298, 1.01, 18.874], [0.808, 1.532, 14.435], [4.126, 3.278, 12.359], [7.758, 6.132, 11.807], [9.665, 10.157, 13.407], [9.252, 5.818, 6.382], [8.962, 2.128, 6.867], [5.801, 7.746, 11.006], [8.943, 5.102, 12.283], [9.746, 4.379, 5.738], [3.961, 7.389, 9.095], [6.796, 8.162, 7.643], [7.65, 5.815, 6.787], [4.055, 0.388, 8.222], [0.745, 3.134, 7.644], [2.5, 9.689, 10.172], [5.922, 7.066, 22.941], [11.037, 6.041, 19.377], [6.399, 0.391, 18.971], [8.849, 9.781, 17.343], [5.922, 3.182, 24.414], [7.501, 8.206, 20.357], [4.172, 4.478, 24.044], [0.749, 4.303, 20.313], [2.422, 3.183, 24.417], [7.673, 9.729, 24.042], [0.672, 0.7, 22.656], [7.672, 3.229, 22.46], [5.869, 9.771, 20.658], [5.925, 8.434, 24.412], [5.922, 0.375, 24.466], [8.929, 4.417, 19.312], [4.17, 3.228, 22.46], [6.413, 7.264, 17.315], [4.172, 9.729, 24.042], [9.849, 0.975, 18.048], [7.67, 4.478, 24.044], [9.204, 2.942, 17.673], [7.092, 10.556, 17.122], [6.015, 5.212, 17.708], [4.172, 0.701, 22.653], [9.723, 2.212, 15.766], [9.42, 7.065, 22.942], [0.676, 8.479, 22.456], [6.018, 4.527, 19.865], [9.52, 2.197, 20.789], [0.672, 9.726, 24.043], [2.532, 7.515, 20.817], [4.173, 5.951, 22.655], [4.595, 0.796, 13.246], [5.914, 2.053, 20.772], [2.422, 7.065, 22.94], [9.334, 4.736, 16.706], [10.882, 9.954, 20.276], [10.524, 8.337, 18.166], [9.423, 8.434, 24.413], [9.422, 0.375, 24.471], [7.678, 3.276, 20.383], [5.642, 8.57, 18.554], [8.198, 7.901, 16.744], [0.673, 3.226, 22.462], [11.075, 1.21, 19.636], [0.686, 8.066, 20.223], [3.988, 2.921, 20.31], [7.547, 2.164, 18.764], [5.923, 1.815, 22.942], [4.173, 8.478, 22.458], [2.422, 5.624, 24.468], [5.922, 5.625, 24.469], [9.498, 6.283, 18.013], [2.422, 1.815, 22.944], [9.424, 3.184, 24.417], [2.35, 1.827, 20.762], [2.174, 0.874, 18.24], [9.418, 5.624, 24.47], [7.671, 5.951, 22.655], [2.472, 8.553, 16.152], [7.676, 8.479, 22.457], [2.422, 8.433, 24.411], [7.675, 0.703, 22.654], [2.423, 0.374, 24.47], [4.388, 8.401, 20.317], [0.671, 4.479, 24.046], [8.133, 9.779, 19.299], [5.831, 7.116, 20.864], [9.374, 7.438, 20.884], [9.424, 1.816, 22.945], [0.67, 5.951, 22.656], [0.558, 3.173, 18.709], [5.546, 4.503, 18.645], [6.829, 3.681, 15.508], [6.418, 4.443, 14.751], [4.503, 1.048, 14.572], [7.243, 2.912, 16.296], [3.173, 5.94, 17.472], [2.726, 5.246, 16.67], [10.678, 6.628, 16.346], [2.661, 4.416, 20.382], [10.329, 5.362, 15.053], [0.246, 2.532, 15.069], [0.89, 6.354, 14.02], [5.282, 7.033, 15.732], [3.147, 9.613, 19.137], [10.43, 9.689, 15.829], [3.192, 0.315, 18.718], [3.626, 6.639, 18.302], [7.76, 6.833, 18.918], [4.564, 3.713, 18.439], [0.741, 3.683, 14.976], [0.821, 8.231, 16.507], [3.961, 10.542, 15.269]]}, "run_times": ["melt and quench of 2 cells with the learned potential PET-MAD, 64 runs (167 atoms): 2,160 to 5,905 s each on 4 vCPUs (AMD EPYC, Intel Xeon).", "r²SCAN relaxation, 125 runs (167 atoms): 148 to 845 s each on 16 vCPUs (AMD EPYC, Intel Xeon).", "HSE06 single point, 4 runs (167 atoms): 375 to 515 s each on 16 vCPUs (AMD EPYC)."]}